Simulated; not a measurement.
{"kind": "a ferroelectric domain wall's energy and its barrier to moving", "material": "HfO₂", "phase": "the polar orthorhombic phase (Pca2₁), with its long axis a, its polar and spacer layers of oxygen stacked along b, and its polar axis c. Its non-polar parent is taken as the cubic fluorite", "condition": "a bulk crystal strained across its polar axis, by 0% along a and −1.5% along b, with c relaxed, as in a film", "wall": "180° wall on (010), with the tetragonal pattern kept and the polar layers in register", "domains": "B is A under the operation (−a,b,−c) about a cation's site of the cubic fluorite. The tetragonal pattern is the oxygen columns' alternating shift along a.", "route": "As the wall moves, each oxygen stays within its own tetrahedron of cations.", "method": "Plane-wave PAW DFT at 0 K, with no applied field and no zero-point energy, in our DFT code, whose builds are named with the runs below. The main method is r²SCAN+rVV10, on whose forces the structures were relaxed. The periodic cell has 132 sites and two walls, and is 54 Å long. Its first two vectors are the single domain's, and its third was free, under that domain's own stress, so that the energies are enthalpies. The two domains were joined at a plane and relaxed, from 1 start. The learned potential PET-MAD then relaxed 15 shaken or shifted copies of one wall, and DFT tried 2 of the other forms that it found. The step is a climbing elastic band of 9 images, on which one wall moves by 4.94 Å to its next like place, everywhere at once. PET-MAD relaxed 4 starting paths, and DFT 1 of them, with steps that the potential proposed. For those starts and steps, a rough term for long-range electric fields was added to the potential. All that was done again in r²SCAN and PBEsol, each from its own relaxed crystal. The values in LDA and HSE06 are single points on the main method's structures, stretched to each one's own lattice, which tend to agree better than separate relaxations would. At this wall the LDA can favour the form halfway through a step, where it usually has no point. So its barriers, which count from a band's ends, can lie far under its highest climbs, as they did by 21 to 69% in three alloys that are rich in Zr. Our DFT code's energies are on a 4×4×1 k-mesh through Γ, where the relaxations had it shifted, at a cutoff of 540 eV (510 in HSE06). Its search for lower electronic states was on for each of those points, which were closed shells, without spin. A real wall moves far more easily, by small nuclei and with the help of heat.", "numerical_checks": "In a few early wurtzites and PbTiO₃, VASP's wall energies and barriers on the same structures lay within 3% of these. In 19 walls a search three times as wide changed no energy by over 0.1%, and lowered no barrier by over 3.4 mJ/m² (7%). In short cells of 17 wurtzites and PbTiO₃ the RPA's wall energies lay 3 to 14% over r²SCAN's, and its barriers within 9%. In AgI, CuI and CuBr its energies were 25 to 290% higher, and its barriers up to 41%. In nine fluorites its energies lay within 3%, but for the Pbca wall's, which were about 10 mJ/m² (35 to 71%) lower, and its barriers were up to 54% higher. In longer cells GaN's values moved by under 1%, and the energy and barrier of PbTiO₃'s 90° wall by 1.5 and 11%.", "series": ["The 180° wall on (010), with the tetragonal pattern kept and the polar layers in register, moving so that each oxygen stays within its own tetrahedron of cations, in bulk HfO₂ that is strained across its polar axis, changing the strain along b"], "lab_check": "No measured wall energy, barrier or binding energy was found for HfO₂ or ZrO₂, so these values are unchecked. Of the first twelve 180° walls calculated in Hf₀.₅Zr₀.₅O₂, the main method's lowest is the one that is locally Pbca, which is the one that has been imaged (PMC8814215). That is a weak test, since earlier calculations agree. A preprint's line scans find more La at two of HfO₂'s walls than in the domains (arXiv:2603.15041), and our mark, set beforehand, was that La paired with a vacancy binds by over 0.05 eV at more than half of the walls. It does so at four of the six that were calculated, one of them by only 0.07 eV, and the other two give no binding, since the vacancy hops. That too is weak, as it tests only a sign, and our rule for telling a hop was settled after those runs.", "wall_energy_mJ_per_m2": {"r²SCAN+rVV10": 465.0, "r²SCAN": 430.3, "PBEsol": 436.0, "LDA": 483.7, "HSE06": 414.8}, "barrier_to_one_step_mJ_per_m2": {"r²SCAN+rVV10": 86.3, "r²SCAN": 92.5, "PBEsol": 75.8, "LDA": 61.1, "HSE06": 78.6}, "agreement": "The methods agree on the sign of the wall's energy, and span 14% of the largest value. The methods agree on the sign of the barrier, and span 34% of the largest value.", "frame": "The wall lies in the xy plane, with the domain A above it and B below, and a step moves it upwards, so that B grows. From the non-polar parent, A's cations are shifted against its anions towards +x, and B's towards −x, and at a 90° wall both towards +z as well. A row is a line of atoms along x.", "in_r²SCAN+rVV10": {"single_domain": {"lattice_Å": {"a": 5.231, "b": 4.942, "c": 5.069}, "tensile_stress_GPa": {"a": -1.9, "b": -5.6, "c": 0.0}, "change_of_polarisation_as_the_wall_passes_by_Berry_phases_µC_per_cm2": 113.0}, "expansion_across_the_wall_pm": 10, "offset_of_A's_cation_lattice_from_B's_along_x_and_y_pm": [0, 0], "rows_across_the_wall": {"columns": "element, height above the wall (Å), shift along x (Å) from the middle of its four cations in the cubic parent", "rows": ["O -7.4 0.575", "O -7.4 0.583", "O -4.9 0.004", "O -4.9 0.005", "O -2.5 0.429", "O -2.5 0.517", "O 0.0 -0.002", "O 0.0 0.000", "O 2.5 -0.431", "O 2.5 -0.518", "O 5.0 -0.004", "O 5.0 -0.005", "O 7.4 -0.575", "O 7.4 -0.583"]}, "bonds_and_charges": {"about": "An ion's neighbours are the counter-ions within 1.27 times the mean of its three shortest bonds.", "in_a_domain": {"O": {"least_and_most_Bader_charge": [-1.37, -1.36]}, "Hf": {"ions_by_number_of_neighbours": {"7": 4}, "shortest_mean_longest_bond_Å": [2.017, 2.137, 2.213], "least_and_most_Bader_charge": [2.73, 2.73]}}, "within_2.9_Å_of_the_wall": {"O": {"least_and_most_Bader_charge": [-1.38, -1.34]}, "Hf": {"ions_by_number_of_neighbours": {"7": 4}, "shortest_mean_longest_bond_Å": [2.01, 2.154, 2.374], "least_and_most_Bader_charge": [2.73, 2.73]}}, "the_same_at_the_top_of_the_step": {"Hf": {"ions_by_number_of_neighbours": {"8": 4}, "shortest_mean_longest_bond_Å": [2.018, 2.22, 2.599], "least_and_most_Bader_charge": [2.73, 2.74]}, "O": {"least_and_most_Bader_charge": [-1.38, -1.35]}}}, "step": {"wall's_area_in_the_cell_Å2": 26.5, "images'_energies_meV": [0, 11, 59, 120, 142, 142, 143, 130, 77, 19, 0], "share_of_the_step's_dipole_by_formal_charges": [0.0, 0.05, 0.14, 0.26, 0.4, 0.5, 0.6, 0.71, 0.83, 0.93, 1.0], "furthest_move": "O, by 1.21 Å", "order": "The cell's 2 moving rows go together.", "field_that_would_tilt_every_image_below_the_start_to_first_order_MV_per_cm": 4.9}}, "in_r²SCAN": {"lattice_Å": {"a": 5.246, "b": 4.955, "c": 5.084}, "tensile_stress_GPa": {"a": -1.8, "b": -5.6, "c": 0.0}, "change_of_polarisation_as_the_wall_passes_by_Berry_phases_µC_per_cm2": 109.1}, "in_PBEsol": {"lattice_Å": {"a": 5.228, "b": 4.942, "c": 5.068}, "tensile_stress_GPa": {"a": -1.8, "b": -5.3, "c": 0.0}, "change_of_polarisation_as_the_wall_passes_by_Berry_phases_µC_per_cm2": 113.5}, "band_edges": {"about": "On the k-mesh, with the potentials lined up in the middles of the domains.", "r²SCAN+rVV10": {"gap_of_a_single_domain_eV": 4.994, "gap_of_the_cell_with_walls_eV": 4.884, "shifts_of_its_valence_and_conduction_edges_eV": [0.14, 0.03]}, "HSE06": {"gap_of_a_single_domain_eV": 6.129, "gap_of_the_cell_with_walls_eV": 6.017, "shifts_of_its_valence_and_conduction_edges_eV": [0.14, 0.03]}}, "structure_in_r²SCAN+rVV10": {"about": "The atoms within 5.5 Å of the plane where the domains were joined, in Å.", "cell": [[5.069, 0.0, 0.0], [0.0, 5.231, 0.0], [-0.001, 0.002, 54.574]], "atoms": ["O 1.270 1.219 -5.180", "O 3.805 1.397 -5.180", "O 1.271 3.824 -4.785", "O 3.805 4.023 -4.785", "Hf -0.009 2.459 -3.833", "Hf 2.526 0.157 -3.833", "O 1.732 1.858 -2.787", "O 4.266 0.759 -2.787", "O 1.820 4.511 -2.194", "O 4.354 3.337 -2.194", "Hf 0.079 -0.089 -1.192", "Hf 2.613 2.705 -1.192", "O 1.265 1.161 0.005", "O 3.800 1.454 0.005", "O 1.267 3.681 0.004", "O 3.801 4.166 0.004", "Hf -0.080 2.705 1.200", "Hf 2.454 -0.090 1.200", "O 0.800 1.857 2.797", "O 3.334 0.757 2.797", "O 0.713 4.510 2.202", "O 3.247 3.336 2.202", "Hf 0.007 0.156 3.841", "Hf 2.541 2.459 3.841", "O 1.262 1.218 5.189", "O 3.797 1.397 5.188", "O 1.261 3.823 4.794", "O 3.796 4.023 4.794"]}, "run_times": ["r²SCAN+rVV10 relaxation of the unit cell in our DFT code, with starts or steps proposed by the learned potential PET-MAD, and its Berry phases, 2 runs (12 atoms): 73 to 414 s each on 8 vCPUs (AMD EPYC, Intel Xeon).", "r²SCAN+rVV10 relaxations and elastic bands of a clean wall in our DFT code, with starts or steps proposed by the learned potential PET-MAD and a rough term for long-range fields (132 atoms): 5,472 s on 16 vCPUs (Intel Xeon).", "r²SCAN+rVV10 single points in our DFT code, with a search for lower electronic states (132 atoms): 1,753 s on 16 vCPUs (Intel Xeon).", "LDA relaxation of the unit cell in our DFT code, with starts or steps proposed by the learned potential PET-MAD, and its Berry phases, 2 runs (12 atoms): 55 to 126 s each on 8 vCPUs (AMD EPYC).", "LDA single points in our DFT code, with a search for lower electronic states (132 atoms): 619 s on 16 vCPUs (Intel Xeon).", "HSE06 relaxation of the unit cell in our DFT code, with starts or steps proposed by the learned potential PET-MAD, 2 runs (12 atoms): 63 to 87 s each on 8 vCPUs (AMD EPYC, Intel Xeon).", "HSE06 single points in our DFT code, with a search for lower electronic states (132 atoms): 5,860 s on 32 vCPUs (Intel Xeon).", "r²SCAN relaxation of the unit cell in our DFT code, with starts or steps proposed by the learned potential PET-MAD, and its Berry phases, 2 runs (12 atoms): 61 to 381 s each on 8 vCPUs (AMD EPYC, Intel Xeon).", "r²SCAN relaxations and elastic bands of a clean wall in our DFT code, with starts or steps proposed by the learned potential PET-MAD and a rough term for long-range fields (132 atoms): 7,396 s on 16 vCPUs (Intel Xeon).", "r²SCAN single points in our DFT code, with a search for lower electronic states (132 atoms): 1,564 s on 16 vCPUs (Intel Xeon).", "PBEsol relaxation of the unit cell in our DFT code, with starts or steps proposed by the learned potential PET-MAD, and its Berry phases, 2 runs (12 atoms): 63 to 72 s each on 8 vCPUs (AMD EPYC).", "PBEsol relaxations and elastic bands of a clean wall in our DFT code, with starts or steps proposed by the learned potential PET-MAD and a rough term for long-range fields (132 atoms): 3,140 s on 16 vCPUs (AMD EPYC).", "PBEsol single points in our DFT code, with a search for lower electronic states (132 atoms): 249 s on 16 vCPUs (AMD EPYC)."]}